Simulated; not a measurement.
{"formula": "W2NiB2", "space_group": "Immm", "property": "surface energy and work function", "of": {"face": "(0 1 1)", "termination": "half a plane of Ni, with WB at 1.14 Å beneath it as cut"}, "method": {"name": "r²SCAN on a slab", "program": "dft", "known_error": "In our r²SCAN tests, work functions were 0.2 eV too low on average and up to 0.7 (37 faces of 16 crystals), and five elements' mean surface energies within 21% of measurement; compounds' are untested."}, "notes": ["The slab has no spin, so any moment that Ni would take up at the face is left out.", "The surface stress is rough: in our test on one face of a metal, it went from 0.8 to 1.9 N/m with the mesh and the thickness.", "The cut leaves half of one plane on each side, and a face that ends in a whole plane can have very different values.", "The cut breaks 29.9 W–Ni (2.65 to 2.68 Å), 14.9 Ni–B (2.09 Å), 14.9 W–B (2.51 Å) and 14.9 W–W (2.86 Å) bonds per nm², for the two new faces together.", "The slab is bare and stoichiometric. A learned potential (PET-OMat) chose its cut and starting positions, from which r²SCAN relaxed it. A reconstruction may have been missed, and no other thickness was tried.", "The values leave out spin–orbit coupling."], "values": {"surface_energy_J_per_m2": 3.64, "work_function_eV": 4.69, "tensile_surface_stress_averaged_over_directions_N_per_m": 4.4, "outer_atoms_move_out_from_slab_middle_A": {"Ni": -0.09}}, "structure": {"cell": {"a": 3.19, "b": 4.543, "c": 7.061}, "sites": [["W", "4i", 0, 0, 0.2993], ["Ni", "2b", 0, 0.5, 0.5], ["B", "4g", 0, 0.296, 0]], "relaxed_in": "r²SCAN", "starting_structure": "a calculated one from the Materials Project", "slab": {"atoms": 40, "thickness_A": 15.3, "surface_cell": {"a": 3.19, "b": 8.4, "gamma": 90.0}}}, "ground_state": {"method": "r²SCAN", "program": "dft", "energy_above_hull_meV_per_atom": 0, "magnetic_order": "none"}, "notes_on_the_results": {"notes": ["Another cut of this face gives 3.75 J/m², as the mean of its two sides.", "The remaining notes are on the crystal's structure and ground state.", "Spin–orbit coupling takes the ground state's density of states at the Fermi level from 0.29 to 0.21 per eV per atom."]}, "run_times": {"this_property": ["The learned potential PET-OMat, first guess at the structure, which DFT may not use (5 atoms): 8 s on 4 vCPUs (AMD EPYC).", "The learned potential PET-OMat, screening and relaxations of candidate slabs, 3 runs (at most 112 atoms): from 26 s (1 face) to 2.0 min (12 faces) on 16 vCPUs, summing to 3.0 min.", "r²SCAN relaxation in a fixed cell, 4 runs (cell with vacuum): from 25 s (20 atoms, 96 k-points, 5 steps) to 46 s (40 atoms, 60 k-points, 6 steps) on 16 vCPUs (AMD EPYC), summing to 2.6 min.", "r²SCAN single point, 6 runs: from 8 s (5 atoms, 17×17×17 k-mesh) to 53 s (20 atoms, 289 k-points, cell with vacuum) on 16 vCPUs (AMD EPYC), summing to 3.1 min.", "r²SCAN single point, 2 runs (5 atoms): 48 s (3,876 k-points) and 66 s (4,030 k-points) on 4 vCPUs (AMD EPYC).", "Together these used 2.5 vCPU-hours.", "These runs were for 4 cuts of its faces together."]}}